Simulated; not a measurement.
{"formula": "Ba2PtSe", "space_group": "R-3m", "property": "effective masses", "method": {"name": "r²SCAN+rVV10 without spin–orbit coupling or phonons, as the bare bands' conductivity masses, averaged over each edge's carriers at 300 K", "program": "The DFT code and BoltzTraP2 26.3.1", "known_error": "In our tests against HSE06 with spin–orbit coupling, r²SCAN's mean masses were 8% off for the electrons of 12 semiconductors and 13% off for the holes of nine, which were mostly too light."}, "notes": ["A carrier's mass is the harmonic mean over directions.", "The distance to the next band is the least at one k-point, among the states within 0.1 eV of the edge.", "Spin–orbit coupling on its heavy atoms can change the masses markedly.", "Coordinates of k are in the reciprocal axes of the conventional cell.", "The remaining notes are on the crystal's structure and ground state.", "The gap in r²SCAN+rVV10 is typically 20 to 30% too narrow, by our tests.", "With spin–orbit coupling a gap in r²SCAN+rVV10 is usually too narrow, so it needn't be nearer the real one than the gap without."], "structure": {"cell": {"a": 4.576, "c": 22.528}, "sites": [["Ba", "6c", 0, 0, 0.2526], ["Pt", "3a", 0, 0, 0], ["Se", "3b", 0, 0, 0.5]], "relaxed_in": "r²SCAN+rVV10", "starting_structure": "a calculated one from the Alexandria database"}, "values": {"electron_mass_mₑ": 0.37, "electron_masses_by_direction_mₑ": {"in the ab plane": 0.39, "along c": 0.34}, "electron_density_of_states_mass_mₑ": 0.81, "effective_density_of_conduction_states_at_300_K_per_cm3": 1.8e+19, "conduction_bottom_at": "zone-boundary point k = (0.5, 0, 0.5)", "distance_to_the_next_conduction_band_eV": 1.08, "hole_mass_mₑ": 0.64, "hole_masses_by_direction_mₑ": {"in the ab plane": 0.87, "along c": 0.42}, "hole_density_of_states_mass_mₑ": 0.7, "effective_density_of_valence_states_at_300_K_per_cm3": 1.5e+19, "valence_top_at": "zone-boundary point k = (0, 0, 1.5)", "distance_to_the_next_valence_band_eV": 0.08}, "ground_state": {"method": "r²SCAN+rVV10", "program": "dft", "energy_above_hull_meV_per_atom": 98, "magnetic_order": "none"}, "run_times": {"this_property": ["r²SCAN+rVV10 single point with band energies, 4 runs (4 atoms, 64 k-points): from 8 s (bands at 50 k-points) to 19 s (bands at 284 k-points) on 4 vCPUs (AMD EPYC), summing to 54 s.", "r²SCAN+rVV10 single point with band energies, 2 runs (4 atoms, 64 k-points, bands at 320 k-points): 7 to 12 s each on 16 vCPUs (AMD EPYC).", "BoltzTraP2, band interpolation and Boltzmann transport (4 atoms, 5 bands, 821 irreducible k-points): 48 s on 4 vCPUs (AMD EPYC).", "Together these used 12 vCPU-minutes."]}}